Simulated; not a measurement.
{"formula": "Cs3KSe2", "space_group": "P-4m2", "property": "spin–orbit splittings at the band edges", "method": {"name": "r²SCAN with spin–orbit coupling", "program": "dft", "known_error": "In our tests on 11 semiconductors with no atom heavier than tellurium, r²SCAN's split-off energies were typically 5% under the measured ones (in Carrier and Wei, arXiv:cond-mat/0403409), while its gaps are usually too narrow, and its spin splittings have had only one test against measurement (Sakano et al., arXiv:1205.3005)."}, "notes": ["The bands, and so the gap, were made self-consistent with spin–orbit coupling, with no atom moved.", "The remaining notes are on the crystal's structure and ground state.", "The gap in r²SCAN+rVV10 is typically 20 to 30% too narrow, by our tests."], "structure": {"cell": {"a": 5.802, "c": 8.196}, "sites": [["Cs", "1a", 0, 0, 0], ["Cs", "1b", 0.5, 0.5, 0], ["Cs", "1c", 0.5, 0.5, 0.5], ["K", "1d", 0, 0, 0.5], ["Se", "2g", 0, 0.5, 0.261]], "relaxed_in": "r²SCAN+rVV10", "starting_structure": "a calculated one from the Open Quantum Materials Database"}, "values": {"r²SCAN_gap_without_the_coupling_eV": 2.11, "r²SCAN_gap_with_the_coupling_eV": 2.09, "valence_top_at": "M", "conduction_bottom_at": "Γ", "valence_spin_splitting_meV": 0, "valence_spin_splitting_coefficient_α_eV_Å": "under 0.05", "conduction_spin_splitting_meV": 0, "conduction_spin_splitting_coefficient_α_eV_Å": "under 0.05"}, "ground_state": {"method": "r²SCAN+rVV10", "program": "dft", "energy_above_hull_meV_per_atom": 54, "magnetic_order": "none"}, "notes_on_the_results": {"notes": ["Without the coupling, the valence edge at M has three levels within 131 meV. With it, the second pair of levels there lies 96 meV lower than the first, and the third 171 meV lower. The closest fit to one threefold level has a split-off energy of 89 meV. That doesn't count as a value, since without the coupling another level lies only 119 meV beyond them, and may be among those pairs.", "Without the coupling, the conduction edge isn't a threefold level that lies clear of the other bands, so it gets no split-off energy.", "Spins at the valence edge: the band's two branches lie within 1 meV of each other. Near M they have no splitting that is linear in k, or one with a coefficient under 0.05 eV Å. The fit gives about 0.017, which is too small to be resolved here.", "Spins at the conduction edge: the band's two branches lie within 1 meV of each other. Near Γ they have no splitting that is linear in k, or one with a coefficient under 0.05 eV Å."]}, "run_times": {"this_property": ["r²SCAN single point, 2 runs (6 atoms): 8 s (36 k-points) and 13 s (150 k-points) on 4 vCPUs (Intel Xeon).", "r²SCAN single point with band energies, 3 runs (6 atoms, 36 k-points): from 7 s (bands at 12 k-points) to 17 s (bands at 65 k-points) on 4 vCPUs (Intel Xeon), summing to 34 s.", "r²SCAN+SOC single point with band energies (6 atoms, 36 k-points, with a search for the band edges over many further k-points): 11 s on 16 vCPUs (AMD EPYC).", "Together these used 6.6 vCPU-minutes."]}}